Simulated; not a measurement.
{"formula": "Li3Sc3TiTe8", "space_group": "R-3m", "property": "Bader charges", "method": {"name": "r²SCAN+rVV10, with Bader's analysis of the density", "program": "our DFT code", "known_error": "In our tests on over 100 crystals, our DFT code's and VASP's mean charges of an element differed by 0.01 e in the median, and by about 0.3 e at most, in perchlorates, where our DFT code's match a calculation with all the electrons."}, "notes": ["Sites are numbered by element in the order of the structure's list, and are given only where an element's atoms differ by 0.05 e or more.", "A Bader charge is not an oxidation state: in a salt it's usually smaller, and in an alloy it also counts how the atoms share the space.", "Our own script averages the atoms' charges, and gives any maximum of the density on a bond between two like atoms of a non-metal or metalloid to those atoms.", "The values leave out spin–orbit coupling.", "The remaining notes are on the crystal's structure and ground state.", "With spin–orbit coupling a gap in r²SCAN+rVV10 is usually too narrow, so it needn't be nearer the real one than the gap without."], "caution": "The crystal's structure or ground state is in some doubt; see the notes after the results.", "structure": {"cell": {"a": 8.167, "c": 20.843}, "sites": [["Li", "9d", 0.5, 0, 0.5], ["Sc", "9e", 0.5, 0, 0], ["Ti", "3a", 0, 0, 0], ["Te", "6c", 0, 0, 0.2513], ["Te", "18h", 0.1619, 0.8381, 0.0795]], "relaxed_in": "r²SCAN+rVV10", "starting_structure": "a calculated one from the Alexandria database"}, "values": {"mean_charges_e": {"Li": 0.9, "Sc": 1.69, "Ti": 1.58, "Te": -1.17}, "charges_of_unlike_sites_e": {"Te1": -1.29, "Te2": -1.13}, "mean_basin_volumes_Å3": {"Li": 4.0, "Sc": 11.7, "Ti": 11.4, "Te": 42.8}}, "ground_state": {"method": "r²SCAN+rVV10", "program": "our DFT code", "energy_above_hull_meV_per_atom": 39, "magnetic_order": "none"}, "notes_on_the_results": {"notes": ["The remaining notes are on the crystal's structure and ground state.", "In r²SCAN+rVV10, a gap as narrow as this crystal's is often half the real one, or less.", "Spin–orbit coupling takes the ground state's density of states at the Fermi level from 0.00 to 0.11 per eV per atom."]}, "run_times": {"this_property": ["Our DFT code, r²SCAN+rVV10 single point with Bader charges (15 atoms, 100 k-points): 43 s on 4 vCPUs (Intel Xeon)."]}}